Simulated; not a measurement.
{"formula": "RuSi", "space_group": "Pm-3m", "property": "Bader charges", "method": {"name": "r²SCAN, with Bader's analysis of the density", "program": "our DFT code", "known_error": "In our tests on over 100 crystals, our DFT code's and VASP's mean charges of an element differed by 0.01 e in the median, and by about 0.3 e at most, in perchlorates, where our DFT code's match a calculation with all the electrons."}, "notes": ["A Bader charge is not an oxidation state: in a salt it's usually smaller, and in an alloy it also counts how the atoms share the space.", "Our own script averages the atoms' charges, and gives any maximum of the density on a bond between two like atoms of a non-metal or metalloid to those atoms.", "Electrons between the atoms, as in an electride, count as an atom's unless the density has a maximum there.", "The remaining notes are on the crystal's structure and ground state.", "A real form can lie above another if it is made at high pressure or temperature. DFT can also misrank two forms, as r²SCAN puts rutile above anatase, and hcp Co above bcc."], "structure": {"cell": {"a": 2.913}, "sites": [["Ru", "1a", 0, 0, 0], ["Si", "1b", 0.5, 0.5, 0.5]], "relaxed_in": "r²SCAN", "starting_structure": "a calculated one from the Materials Project"}, "values": {"mean_charges_e": {"Ru": -0.77, "Si": 0.77}, "mean_basin_volumes_Å3": {"Ru": 15.1, "Si": 9.6}}, "ground_state": {"method": "r²SCAN", "program": "our DFT code", "energy_above_hull_meV_per_atom": 10, "magnetic_order": "none"}, "notes_on_the_results": {"notes": ["The remaining notes are on the crystal's structure and ground state.", "The crystal lies 10 meV per atom above another structure of this formula, one from the Materials Project in space group P2_13."]}, "run_times": {"this_property": ["Our DFT code, r²SCAN single point with Bader charges (2 atoms, 8,788 k-points): 6 s on 4 vCPUs (AMD EPYC)."]}}